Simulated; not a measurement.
{"fragment": "CH2CHCHCH2", "formula": "C4H6", "covered_by": "O*, 6 in the cell, or 5.6 a nm²", "face": "Rh(211)", "about": "Part of a network of reactions for the thermal atomic layer deposition of Rh on itself. The slab was cut from the crystal at rev-vdW-DF2's lattice (a = 3.811 Å), and is 8.4 Å thick, with its lowest 50% of atoms held. It has (111) terraces three atoms wide, between (100) steps. In rev-vdW-DF2's tests of this slab with Cl, CO and an adatom, a finer k-mesh than the energies' moved an energy of adsorption by up to 0.02 eV (1.3%), a wider cell (where the site was the same) by 0.006 eV (0.4%), and more held layers by 0.03 eV (1.7%), where the percentages are of those energies' mean size. The clean slab has no moment in rev-vdW-DF2, but r²SCAN+rVV10 has a magnetic state that is 2 meV an atom lower, which isn't used.", "method": "Plane-wave PAW DFT in our DFT code. rev-vdW-DF2 made the structures and vibrations, from starts that learned potentials proposed, and r²SCAN+rVV10, optB88-vdW and RPBE are single points on those structures. optB88-vdW is close kin to rev-vdW-DF2, so their agreement shows little. RPBE has no dispersion, so it binds large fragments too weakly, to the slab and to each other. A star marks what is adsorbed. Energies are electronic, with no zero-point energy unless they say so. PET-MAD ran with D3 dispersion. The slab is Rh72, with its lowest 36 atoms held, in a cell of 1.07 nm² by 25 Å, with a dipole correction. Its k-mesh is 2×2 shifted for structures and 3×3 for energies, which are extrapolated from a Gaussian smearing of 0.2 eV. Each energy had a search for lower electronic states. rev-vdW-DF2's also tested for a magnet, and the other methods have spin only where it found one. In a bond or a structure the slab's atoms are marked (s) and the layer's (l), and z is from the slab's highest atom under the layer alone. Atoms count as bonded within 1.22 times the sum of their covalent radii plus 0.1 Å, and hollows of different stacking aren't told apart. Wavenumbers are with the slab held still, so by the reduced mass the stretch of a bond to one of its atoms is too low, by up to about half where that atom is much the lighter. The layer is held still too, so the stretch of a heavy atom's bond to one of its light atoms can be several times too low. The layer's copies are spectators, and whatever the equation names is added to them. Every structure has that same count, which stay whole on the slab but are arranged anew, and its energy is taken against the layer alone, as its own search arranged it, which needn't be the lowest way. What is added can squeeze the spectators into the rest of a small cell, which can cost more than on a wide face at this coverage. Only a metal atom that is added, bare or in a complex, may bond to spectators, and not if one of its ligands is their like. Any other bond to one counts as another species, and so as another step. Whether such a layer would form, or last at a process's temperature, isn't tested here.", "the_layer_alone_in_rev-vdW-DF2": {"copies_by_their_bonds": {"O to 3 Rh": 6}}, "known_errors": ["Against 9 binding energies of H, O and small molecules on Ru, Rh and Ir, derived from measurements, the mean absolute error was 0.33 eV (29% of the mean size) in rev-vdW-DF2, 0.49 (43%) in r²SCAN+rVV10, 0.33 (29%) in optB88-vdW and 0.29 (25%) in RPBE. In rev-vdW-DF2, all of them were too strong. RPBE's error is mostly that of NH₃ and two alkanes, which it binds too weakly or not at all. In rev-vdW-DF2, 7 differences between them of over 0.2 eV (0.61 on average) were 25% off, and 100% had the right sign. So rev-vdW-DF2 missed our pass mark (0.2 eV and 25%, with differences under 50% off and 85% right in sign). Trends between faces are barely tested. No measured case had a halogen, a precursor or a large ligand, or was on Mo or a compound.", "That check is of clean faces. Among spectators only two values were checked, water's binding among O on Ru and CO's barrier to burning among O on Rh (with 0.44 of a layer, against the measured 0.5), and the mean absolute error was 0.18 eV (20% of the mean size) in rev-vdW-DF2, 0.33 (37%) in r²SCAN+rVV10, 0.18 (21%) in optB88-vdW and 0.27 (30%) in RPBE. These are too few for a pass.", "A lower arrangement may exist. A fragment that is no step's reactant has seldom had such a start.", "Of 161 random states and tops on covered faces, a search twice as long from another seed found one lower by over 0.1 eV for 29 (18%), by 1.12 eV at most, and only a higher one for 25. It found one for 1 of the 2 that had none.", "In 14 random cases with no spin in the narrower cells, VASP's r²SCAN+rVV10 gave the saddles' heights over their two ends within 0.008 eV of this program's on average (1.0% of their mean size), and 0.04 eV at worst."], "search": "The learned potential PET-MAD relaxed 68 starts, and then 32 changes to the lowest. Another learned potential relaxed the lowest again. DFT relaxed 2 of the proposed structures.", "reaction": "CH2CHCHCH2(g) → CH2CHCHCH2*", "its_energy_eV": {"covered": {"rev-vdW-DF2": -2.25, "r²SCAN+rVV10": -2.64, "optB88-vdW": -2.2, "RPBE": -0.97, "range": "1.67 eV, 83% of their mean size (0.44 eV without RPBE)", "signs": "agree"}, "clean": {"rev-vdW-DF2": -2.88, "r²SCAN+rVV10": -3.29, "optB88-vdW": -2.79, "RPBE": -1.74}}, "rise_from_the_clean_face_eV": {"rev-vdW-DF2": 0.63, "r²SCAN+rVV10": 0.66, "optB88-vdW": 0.58, "RPBE": 0.77, "range": "0.19 eV, 29% of their mean size (0.08 eV without RPBE)", "signs": "agree"}, "in_rev-vdW-DF2": {"bonded": "C to 1 Rh (×4)", "bonded_on_the_clean_face": "C to 2 Rh (×2); C to 1 Rh (×2)", "bonds_to_the_slab_Å": {"C1–Rh(s)": [2.14], "C4–Rh(s)": [2.18], "C6–Rh(s)": [2.22], "C8–Rh(s)": [2.14]}, "own_bonds_Å": {"C1–C4": 1.42, "C4–C6": 1.46, "C6–C8": 1.42}, "bader_charge_e": -0.0, "bader_charges_e": {"C1": -0.1, "C4": -0.07, "C6": -0.07, "C8": -0.1}, "work_function_eV": {"the_layer_alone": 5.67, "with_it": 4.95}, "wavenumbers_cm-1": "78 88 100 286 325 359 402 488 548 702 722 839 875 900 913 920 1021 1040 1176 1228 1365 1391 1465 1470 3016 3025 3040 3055 3099 3107", "to_the_nearest_spectators_Å": ["H10–O(l) 2.52", "H5–O(l) 3.11", "H9–O(l) 3.13"], "structure_Å": "C1 0.00 0.00 1.75; H2 0.91 -0.51 2.07; H3 0.08 1.09 1.68; C4 -1.25 -0.63 1.96; H5 -1.27 -1.66 2.31; C6 -2.53 0.08 1.96; H7 -3.41 -0.53 2.21; C8 -2.68 1.48 1.93; H9 -3.62 1.91 2.30; H10 -1.82 2.15 1.99; Rh(s) -0.68 -0.75 -0.14; Rh(s) -2.82 0.83 -0.11; O(l) -0.67 3.39 0.12; O(l) 0.05 -3.91 0.63; O(l) -6.08 1.02 0.58"}, "run_times": ["a search for a fragment's layers with the learned potential PET-MAD (97 atoms): 5,657 s on 16 vCPUs (AMD EPYC).", "anneals by molecular dynamics, and relaxations with a learned potential, and not DFT (78 atoms): 107 s on one shared H100.", "relaxations with a learned potential, and not DFT, 2 runs (78 to 88 atoms): 1 to 2 s each on one shared H100.", "rev-vdW-DF2 relaxation of a slab in our DFT code, 7 runs (78 to 88 atoms): 67 to 391 s each on 16 vCPUs (AMD EPYC, Intel Xeon).", "rev-vdW-DF2 single point on a slab in our DFT code, with a search for lower electronic states, 3 runs (78 to 88 atoms): 56 to 479 s each on 16 vCPUs (AMD EPYC, Intel Xeon).", "a search for a fragment's poses with the learned potential PET-MAD (82 atoms): 554 s on 16 vCPUs (Intel Xeon).", "a search for a fragment's poses among spectators with the learned potential PET-MAD (88 atoms): 391 s on 16 vCPUs (AMD EPYC).", "r²SCAN+rVV10 single point on a slab in our DFT code, with a search for lower electronic states, 2 runs (78 to 88 atoms): 267 to 375 s each on 16 vCPUs (AMD EPYC, Intel Xeon).", "optB88-vdW single point on a slab in our DFT code, with a search for lower electronic states, 2 runs (78 to 88 atoms): 75 to 80 s each on 16 vCPUs (AMD EPYC, Intel Xeon).", "RPBE single point on a slab in our DFT code, with a search for lower electronic states, 2 runs (78 to 88 atoms): 33 to 69 s each on 16 vCPUs (AMD EPYC).", "rev-vdW-DF2 force constants of an adsorbate by finite differences in our DFT code, 2 runs (88 atoms): 569 to 786 s each on 16 vCPUs (AMD EPYC)."]}